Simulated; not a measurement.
{"formula": "Sc2MnIr3", "space_group": "P6_3/mmc", "property": "magnetocrystalline anisotropy and orbital moments", "method": {"name": "r²SCAN with spin–orbit coupling, in the projected form, by second variation, summed by tetrahedra, without the spins' canting", "program": "dft", "known_error": "On 20 ferromagnetic metals in our tests, given their measured structures and orders, it had the measured easy direction for 16 and the anisotropy constant within a factor of two for 10, but another order can reverse its sign. r²SCAN has no unique form for spins that can tilt. On 60 random magnets with small cells, in the DFT code but with smearing, older PAW data and coarser k-meshes, the spin–orbit part in its multicollinear form, which we trust less, differed from the projected form's by a median of 21%, and had the other sign for 6."}, "notes": ["In the calculated order, spins are opposed in half of the Mn–Mn pairs at 3.98 Å and in 2/3 at 5.32 Å. The real crystal's pattern can be another.", "With so heavy an element, second variation can be a third off a self-consistent result.", "The anisotropy is for 0 K, and includes the dipolar energy. We haven't tested the orbital moments against measurements.", "The remaining notes are on the crystal's structure and ground state.", "r²SCAN can give a metal moments that are too large, or that the real one lacks, and can choose the wrong order."], "caution": "The crystal's structure or ground state is in some doubt; see the notes after the results.", "values": {"anisotropy_constant_MJ_per_m3": 0.13, "anisotropy_energy_meV_per_magnetic_atom": 0.077, "easy_axis": "[120]", "hard_axis": "a", "direction_is_clear_of_the_k_point_error": false, "orbital_moments_μB": {"spins along [120]": {"Sc": -0.008, "Mn": 0.087, "Ir": -0.015}, "spins along c": {"Sc": -0.005, "Mn": 0.014, "Ir": -0.01}}}, "structure": {"cell": {"a": 5.317, "c": 7.966}, "sites": [["Sc", "4f", "1/3", "2/3", 0.064], ["Mn", "2a", 0, 0, 0], ["Ir", "6h", 0.8295, 0.659, 0.25]], "relaxed_in": "r²SCAN", "starting_structure": "a calculated one from the Open Quantum Materials Database"}, "ground_state": {"method": "r²SCAN", "program": "dft", "energy_above_hull_meV_per_atom": 74, "magnetic_order": "antiferromagnetic"}, "notes_on_the_results": {"notes": ["Spin–orbit coupling is added to the collinear state by second variation. In r²SCAN the spin moments within atomic spheres are Sc ±0.04 and 0.00; Mn ±3.22; Ir ±0.09, ±0.03 and 0.00 μB.", "The easiest direction comes out as [120]. Spins along c cost 0.077 meV per magnetic atom more, and along a, the hardest, 1.184. The barrier between the first two is K = 0.127 MJ/m³, to within about 0.207 from the k-points and how they are summed. K is too near its error, so which direction is easier isn't settled. The order has less symmetry than the crystal, and this is for the domain whose spins are reversed by the shortest step along [110] and kept by that along a.", "In meV per magnetic atom, the energy along c less that along [120] is made of +0.342 from spin–orbit coupling in second variation with smearing, −0.251 from removing the smearing and −0.013 from the dipolar fields between the atoms (without a sample's shape). Half the change in each element's spin–orbit energy is Sc +0.009, Mn +0.098, Ir −0.173. That splits what two elements cause together equally between them, and would add up to the first part if second order were exact. Here the shares add up to −0.066, which is far from it, so they are at best a rough guide to which element causes the anisotropy.", "Orbital moments are means over a site's atoms, projected on orthogonalised (Löwdin) atomic orbitals, in second variation, and positive where parallel to the atom's spin.", "The dipolar part is summed over the spin density of the run without spin–orbit coupling. It leaves out each atom's field on itself, taking an atom to be all the points that lie nearest to it. With touching spheres as the atoms, it would be −0.009 meV per magnetic atom, in place of −0.013.", "In its projected form, r²SCAN sees the spin density only along the direction that is being tested, so a tilt of the spins away from that direction has no exchange field. Symmetry lets the spins cant when they lie along some of these directions. The projected form leaves out the energy of that canting, which can exceed the whole anisotropy, and reverse its sign.", "By the DFT code's own check, second variation's spin–orbit part may be off even in sign, through terms of higher order in the coupling or too coarse a k-mesh.", "The finest k-mesh has 3,645 points. The directions' energies are summed on it by tetrahedra, which have no smearing but converge more slowly with the k-mesh. The density, the spin and orbital moments and the elements' shares have a Gaussian smearing of 0.1 eV. The PAW data and the cutoff, of 627 eV, are the defaults of the DFT code.", "The remaining notes are on the crystal's structure and ground state.", "A non-collinear magnetic order, of which none was calculated, is likely to be lower.", "In its magnetic order, a distortion shifts atoms by up to 0.02 Å, which is averaged out in the structure that is given."]}, "run_times": {"this_property": ["r²SCAN single point (24 atoms, 135 k-points, spin-polarised): 56 s on 16 vCPUs (Intel Xeon).", "NumPy and SciPy, dipolar sum over the spin density: 8 s on 16 vCPUs (Intel Xeon).", "r²SCAN single point with force-theorem magnetic anisotropy, continued from the converged state, 2 runs (24 atoms, 135 k-points, spin-polarised): 9.6 min (1,080-point k-mesh for the non-self-consistent bands) and 21 min (3,645-point k-mesh for the non-self-consistent bands) on 16 vCPUs (Intel Xeon).", "Together these used 8.4 vCPU-hours."]}}